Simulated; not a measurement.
{"formula": "TiIrZnAl", "space_group": "F-43m", "property": "Seebeck coefficient against doping and temperature", "of": {"carriers": "holes"}, "method": {"name": "Boltzmann equation at a constant relaxation time, on r²SCAN's bands with spin–orbit coupling", "program": "The DFT code and BoltzTraP2 26.3.1", "known_error": "In our tests on 18 doped crystals with gaps under 1 eV in r²SCAN, it missed 76 measured coefficients by 24 μV/K in the median, and nine in ten by under 100."}, "notes": ["BoltzTraP2 interpolated the bands from 147 k-points that symmetry leaves distinct, and misses further points near the edges by about 1 meV.", "In an intermetallic compound of a transition metal, HSE06 can make the gap far too wide.", "The undoped values hang on the gap, and the coefficient above all on the assumption that electrons and holes have the same relaxation time. At 300 K they hold only for a perfect crystal, since a real one's defects can outnumber so few carriers.", "Each mass is that of one parabolic band with as many holes and the same conductivity or Seebeck coefficient. Those are of the holes alone, and count the undoped crystal's own among them.", "While one sign of carrier conducts, the coefficient depends on how the relaxation time changes with energy, and not on its length. The second set of values has scattering in proportion to the density of states, which in doped crystals missed measurements by more, nearly always falling short, and sometimes had the wrong sign.", "Doping only moves the Fermi level in the static crystal's bands, which is crude at 10²¹ per cm³. Phonon drag and polarons are left out, and whether the crystal can be so doped or so heated isn't calculated.", "The remaining notes are on the crystal's structure and ground state.", "In an intermetallic compound, boride, carbide or silicide of a transition metal, the gap in r²SCAN can be too wide as well as too narrow."], "caution": "Some of these results are doubtful; see the notes after them.", "structure": {"cell": {"a": 6.117}, "sites": [["Ti", "4a", 0, 0, 0], ["Ir", "4c", 0.25, 0.25, 0.25], ["Zn", "4d", 0.75, 0.75, 0.75], ["Al", "4b", 0.5, 0.5, 0.5]], "relaxed_in": "r²SCAN", "starting_structure": "a calculated one from the Alexandria database"}, "values": {"net_doping_per_cm3": [1e+18, 1e+19, 1e+20, 1e+21], "seebeck_coefficient_microvolt_per_K": {"300 K": [592, 398, 213, 96], "600 K": [125, 313, 335, 179], "900 K": [76, 105, 278, 230]}, "seebeck_coefficient_with_scattering_by_density_of_states_microvolt_per_K": {"300 K": [520, 326, 145, 31], "600 K": [149, 276, 237, 89], "900 K": [56, 78, 201, 143]}, "conductivity_over_relaxation_time_1e18_per_ohm_m_s": {"300 K": [0.032, 0.31, 3.0, 26], "600 K": [0.36, 0.47, 2.8, 26], "900 K": [2.5, 2.5, 3.7, 25]}, "undoped_seebeck_coefficient_microvolt_per_K": {"300 K": 182, "600 K": 95, "900 K": 73}, "undoped_seebeck_coefficient_with_scattering_by_density_of_states_microvolt_per_K": {"300 K": 349, "600 K": 127, "900 K": 54}, "undoped_conductivity_over_relaxation_time_1e18_per_ohm_m_s": {"300 K": 0.0027, "600 K": 0.36, "900 K": 2.5}, "undoped_carriers_of_each_sign_per_cm3": {"300 K": 5.3e+16, "600 K": 7.6e+18, "900 K": 5.5e+19}, "fermi_level_below_the_valence_band_top_eV": {"300 K": [-0.11, -0.05, 0.02, 0.14], "600 K": [-0.18, -0.15, -0.05, 0.1], "900 K": [-0.19, -0.18, -0.12, 0.06]}, "conductivity_mass_in_electron_masses": {"300 K": [0.89, 0.9, 0.93, 1.1], "600 K": [1.0, 1.0, 1.0, 1.1], "900 K": [1.1, 1.1, 1.1, 1.1]}, "seebeck_mass_in_electron_masses": {"300 K": [2.2, 2.2, 2.3, 3.4], "600 K": [3.1, 3.1, 3.2, 4.0], "900 K": [3.8, 3.8, 3.9, 4.2]}, "highest_power_factor_over_relaxation_time_1e10_W_per_m_K2_s": {"300 K": 24, "600 K": 83, "900 K": 130}, "doping_at_that_power_factor_per_cm3": {"300 K": 1e+21, "600 K": 1e+21, "900 K": 1e+21}, "seebeck_coefficient_at_that_power_factor_microvolt_per_K": {"300 K": 96, "600 K": 179, "900 K": 230}, "with_a_coefficient_of_at_least_100_microvolt_per_K": {"highest_power_factor_over_relaxation_time_1e10_W_per_m_K2_s": {"300 K": 23}, "doping_at_that_power_factor_per_cm3": {"300 K": 9e+20}, "seebeck_coefficient_at_that_power_factor_microvolt_per_K": {"300 K": 100}}, "gap_of_these_bands_eV": 0.39}, "ground_state": {"method": "r²SCAN", "program": "dft", "energy_above_hull_meV_per_atom": 0, "magnetic_order": "none"}, "notes_on_the_results": {"notes": ["The undoped crystal's own electrons and holes change the coefficient by 10 μV/K or more up to 10¹⁹ per cm³ at 600 K and up to 10²⁰ at 900 K, and the second set's often at heavier doping and lower temperature too. Those values hang on the gap, and on giving electrons and holes the same relaxation time. HSE06 gives these bands a gap of 0.71 eV.", "The bands have a gap of 0.39 eV, against a gap of 0.42 eV without spin–orbit coupling.", "Within 0.3 eV of their top, the valence bands have maxima at L (4 valleys) and at L (4 valleys, 0.16 eV lower). Valleys with a barrier of under 15 meV between them count as one.", "The highest power factor is sought among the dopings of 10¹⁷ to 10²¹ per cm³ that give the coefficient the carriers' own sign, and leave the Fermi level within 0.5 eV of the gap. At 300, 600 and 900 K it is still rising at one of those limits. At 300 K its coefficient is under 100 μV/K in size, so the carriers' own conduction of heat would leave a poor thermoelectric."]}, "run_times": {"this_property": ["r²SCAN+SOC single point with band energies, 3 runs (4 atoms, 7×7×7 k-mesh): from 11 s (bands at 15 k-points) to 28 s (bands at 137 k-points) on 4 vCPUs (Intel Xeon), summing to 51 s.", "BoltzTraP2, band interpolation and Boltzmann transport (4 atoms, 12 bands, 147 irreducible k-points): 12 s on 4 vCPUs (AMD EPYC).", "BoltzTraP2, band interpolation and search for valleys (4 atoms, 12 bands, 147 irreducible k-points): 6 s on 4 vCPUs (AMD EPYC).", "Together these used 4.6 vCPU-minutes."]}}